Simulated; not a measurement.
{"formula": "CuAuAl2O4", "space_group": "P-6m2", "property": "Seebeck coefficient against doping and temperature", "of": {"carriers": "holes"}, "method": {"name": "Boltzmann equation at a constant relaxation time, on r²SCAN's bands with spin–orbit coupling", "program": "The DFT code and BoltzTraP2 26.3.1", "known_error": "In our only tests with gaps over 1 eV in r²SCAN, on three oxides and TiCoSb, whose gaps reach 2.2 eV, it fell short of all 14 measured coefficients, typically by a third. Our checks add no k-points between the lines that a note describes, so a value can occasionally be off by several times what they show, above all where many bands cross near an edge, as in a supercell."}, "notes": ["Each mass is that of one parabolic band with as many holes and the same conductivity or Seebeck coefficient.", "While one sign of carrier conducts, the coefficient depends on how the relaxation time changes with energy, and not on its length. The second set of values has scattering in proportion to the density of states, which in doped crystals missed measurements by more, nearly always falling short, and sometimes had the wrong sign.", "Doping only moves the Fermi level in the static crystal's bands, which is crude at 10²¹ per cm³. Phonon drag and polarons are left out, and whether the crystal can be so doped or so heated isn't calculated.", "The remaining notes are on the crystal's structure and ground state.", "r²SCAN binds monovalent Cu in oxides too weakly against divalent Cu and the metal, by about 0.1 eV for each Cu atom in our test against measurement. So it makes Cu₂O unstable against CuO and Cu, though the real one is stable.", "r²SCAN puts Cu's and Ag's filled d levels too high, so such a compound's gap is typically 0.8 to 1.5 eV too narrow, and can close."], "caution": "Some of these results are doubtful; see the notes after them.", "structure": {"cell": {"a": 2.875, "c": 11.766}, "sites": [["Cu", "1a", 0, 0, 0], ["Au", "1d", "1/3", "2/3", 0.5], ["Al", "2i", "2/3", "1/3", 0.2394], ["O", "2g", 0, 0, 0.158], ["O", "2h", "1/3", "2/3", 0.3198]], "relaxed_in": "r²SCAN", "starting_structure": "a calculated one from the Open Quantum Materials Database"}, "values": {"net_doping_per_cm3": [1e+18, 1e+19, 1e+20, 1e+21], "seebeck_coefficient_microvolt_per_K": {"300 K": [624, 426, 236, 84], "600 K": [725, 527, 331, 153], "900 K": [768, 585, 388, 200]}, "seebeck_coefficient_with_scattering_by_density_of_states_microvolt_per_K": {"300 K": [553, 356, 169, 37], "600 K": [663, 465, 270, 108], "900 K": [658, 538, 343, 169]}, "seebeck_coefficient_by_axis_microvolt_per_K": {"a": {"300 K": [626, 429, 238, 85], "600 K": [727, 528, 332, 154], "900 K": [778, 586, 389, 201]}, "c": {"300 K": [561, 363, 168, 6], "600 K": [646, 448, 252, 78], "900 K": [245, 512, 322, 149]}}, "conductivity_over_relaxation_time_1e18_per_ohm_m_s": {"300 K": [0.042, 0.42, 4.0, 29], "600 K": [0.03, 0.3, 2.9, 24], "900 K": [0.024, 0.24, 2.3, 21]}, "conductivity_over_relaxation_time_by_axis_1e18_per_ohm_m_s": {"a": {"300 K": [0.061, 0.6, 5.8, 43], "600 K": [0.044, 0.44, 4.3, 36], "900 K": [0.035, 0.35, 3.5, 31]}, "c": {"300 K": [0.0047, 0.046, 0.39, 1.1], "600 K": [0.0018, 0.018, 0.17, 0.87], "900 K": [0.0014, 0.01, 0.098, 0.68]}}, "undoped_seebeck_coefficient_microvolt_per_K": {"600 K": 23, "900 K": 0}, "undoped_seebeck_coefficient_with_scattering_by_density_of_states_microvolt_per_K": {"600 K": -830, "900 K": -567}, "undoped_seebeck_coefficient_by_axis_microvolt_per_K": {"a": {"600 K": 652, "900 K": 458}, "c": {"600 K": -1145, "900 K": -809}}, "undoped_conductivity_over_relaxation_time_1e18_per_ohm_m_s": {"600 K": 3.7e-05, "900 K": 0.0043}, "undoped_conductivity_over_relaxation_time_by_axis_1e18_per_ohm_m_s": {"a": {"600 K": 3.6e-05, "900 K": 0.0041}, "c": {"600 K": 3.9e-05, "900 K": 0.0046}}, "undoped_carriers_of_each_sign_per_cm3": {"600 K": 610000000000000.0, "900 K": 8.3e+16}, "fermi_level_below_the_valence_band_top_eV": {"300 K": [-0.12, -0.06, 0.0, 0.1], "600 K": [-0.32, -0.2, -0.07, 0.07], "900 K": [-0.53, -0.35, -0.17, 0.03]}, "conductivity_mass_in_electron_masses": {"300 K": [0.67, 0.67, 0.71, 0.97], "600 K": [0.95, 0.95, 0.97, 1.2], "900 K": [1.2, 1.2, 1.2, 1.3]}, "seebeck_mass_in_electron_masses": {"300 K": [2.8, 2.8, 2.8, 2.9], "600 K": [3.0, 3.0, 3.0, 3.1], "900 K": [3.1, 3.1, 3.2, 3.2]}, "highest_power_factor_over_relaxation_time_1e10_W_per_m_K2_s": {"300 K": 26, "600 K": 57, "900 K": 85}, "doping_at_that_power_factor_per_cm3": {"300 K": 3e+20, "600 K": 9e+20, "900 K": 1e+21}, "seebeck_coefficient_at_that_power_factor_microvolt_per_K": {"300 K": 154, "600 K": 160, "900 K": 200}, "gap_of_these_bands_eV": 1.3}, "ground_state": {"method": "r²SCAN", "program": "dft", "energy_above_hull_meV_per_atom": 77, "magnetic_order": "none"}, "notes_on_the_results": {"notes": ["The undoped crystal's own electrons and holes change the coefficient by 10 μV/K or more up to 10¹⁸ per cm³ at 900 K, and the second set's often at heavier doping and lower temperature too. Those values hang on the gap, and on giving electrons and holes the same relaxation time. r²SCAN usually makes a gap too narrow. HSE06 gives these bands a gap of 2.11 eV.", "The bands have a gap of 1.30 eV, against a gap of 1.38 eV without spin–orbit coupling.", "Within 0.3 eV of their top, the valence bands have maxima at L (3 valleys). Valleys with a barrier of under 15 meV between them count as one. Where two bands cross, the interpolation can make the crossing look like a valley.", "The sums count the calculated bands' states within 1.2 eV of the band edges, with BoltzTraP2's limit on the Fermi function's argument (fd._FD_XMAX) set to 60. For the second set, our script finds the mean squared velocity at each energy in bins of 0.005 meV, on up to eight randomly shifted k-meshes.", "BoltzTraP2 interpolated the bands from 417 k-points that symmetry leaves distinct, and misses further points near the edges by about 1 meV. The crystal's lattice planes lie up to 11.8 Å apart, so each k-point near a band edge was put on a line of 16 across the zone, at right angles to those planes. As a check, the sums were repeated with lines of half as many, and with a Fourier series that is smoother from one line to the next, each time with other random shifts. That changes the given tables of Seebeck coefficients and conductivities by 1% or less, with a coefficient's size taken as at least 86 μV/K and at most 500.", "The undoped values hang on the gap, and the coefficient above all on the assumption that electrons and holes have the same relaxation time. At 600 K the two sets disagree even in its sign, so the bands alone don't settle it. At 600 and 900 K they hold only for a perfect crystal, since a real one's defects can outnumber so few carriers. At 300 K so few carriers cross the gap that they aren't given.", "The values without an axis are for grains of all orientations side by side. It can conduct under 5% as well along c as it does at best, so the coefficient there is of little use, and a few carriers of the other sign can set it.", "The highest power factor is sought among the dopings of 10¹⁷ to 10²¹ per cm³ that give the coefficient the carriers' own sign, and leave the Fermi level within 0.5 eV of the gap. At 900 K it is still rising at one of those limits."]}, "run_times": {"this_property": ["r²SCAN+SOC single point with band energies, 3 runs (8 atoms, 128 k-points): from 7 s (bands at 119 k-points) to 14 s (bands at 63 k-points) on 16 vCPUs, summing to 28 s.", "r²SCAN+SOC single point with band energies (8 atoms, 128 k-points, bands at 216 k-points): 1.7 min on 4 vCPUs (Intel Xeon).", "BoltzTraP2, band interpolation and Boltzmann transport, 3 runs (8 atoms, 8 bands): from 16 s to 20 s (both of those: 417 irreducible k-points) on 4 vCPUs (AMD EPYC), summing to 54 s.", "BoltzTraP2, band interpolation and search for valleys (8 atoms, 8 bands, 207 irreducible k-points): 5 s on 4 vCPUs (Intel Xeon).", "Together these used 18 vCPU-minutes."]}}